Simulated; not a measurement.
{"film": "amorphous In–Ga oxide (In:Ga = 1:5)", "defect": "an oxygen vacancy", "method": "Plane-wave PAW DFT in VASP 6.6.1, with the potentials In_d, Ga_d_GW, Zn, O and H, at 450 eV, in a periodic amorphous cell of about 72 metal atoms, made self-consistent at the one k-point (¼, ¼, ¼). Each run begins with a rough one in PBEsol, which in a charged cell gives a BRMIX warning, as it starts from neutral atoms. Every run is a single point at a structure that r²SCAN relaxed in our DFT code, in a cell that a learned potential had quenched. A defect's structure is a minimum from a search about one site. It needn't be the lowest there, nor its charge the stable one. The cell has one defect for about 100 O, and a uniform background cancels any charge. Its O are matched to the perfect film's by the least movement, which also names any vacant site, and a distance from the defect is from the nearest of that site and its H. r²SCAN and LAK are meta-GGAs, and HSE06 is a screened hybrid. A quadrupole coupling, as NMR sees it, is C_Q = eQV_zz/h, where V_zz is the largest principal value in size of the electric field gradient at the nucleus, with the atoms at rest and no spin. η is that tensor's asymmetry, from 0 to 1, and near 1 the sign of C_Q means little. Q is 2.85783 for ²H, −25.58 for ¹⁷O, 772 for ¹¹⁵In, 107 for ⁷¹Ga and 122 for ⁶⁷Zn, in mb (Pyykkö, Mol. Phys. 116, 1328, 2018), the last good to 8%. The cores are frozen, so their polarisation is left out. The atoms described are any H, any hydroxyl's O, the nearest metal to any H on metal and, where electrons are trapped, the nearby metal or pair of metals whose spheres gain most s electrons in r²SCAN. Beside an H, those must also match the metals that hold the electrons in our DFT code. If that leaves no O or no metal, the most changed one is added, which is that within 4 Å whose 1s level the defect moves most, up or down. In, Ga and Zn count as bonded to O within 2.65, 2.35 and 2.5 Å, and to H within 2.45, 2.2 and 2.25, and H to O within 1.3.", "film's_making": "The film is modelled by 8 cubic, periodic and stoichiometric cells of 180 atoms, with no surface and no hydrogen of their own. A learned potential cooled each from a melt, at 10 K/ps from 1,900 to 700 K, at no pressure. r²SCAN relaxed the cells to zero pressure, though a cube keeps a shear stress of about 1 GPa, and aged them: it put a vacancy (neutral, and +2) or a proton at each O, or a hydride beside each metal atom, relaxed, undid that and relaxed again, and kept any form that was over 0.04 eV lower with no O–O or metal–metal bond. A wider search can still find lower ones. A sputtered or ALD film isn't made so, and its structure may differ.", "known_errors": "Against PySCF's r²SCAN with all electrons in 11 small molecules, the gradients at In, Ga and Zn were on average 10 to 12% too small with the usual potentials, and 2 to 4% with semicore ones, which free the next s and p shells. With either they were about 4% too small at O, and 3% too large at H. In four cells of amorphous InGaZnO₄, semicore potentials raised In's by 10%, Ga's by 9% and Zn's by 4%. No value here is corrected for that. In five defects' cells with the usual potentials, a cutoff of 600 eV or four k-points moved an element's in r²SCAN by under 1% on average. No larger cell was tried, and no second code has repeated a film.", "lab_check": "Against seven measured couplings of Zn, Ga and O in crystalline oxides and hydroxides, r²SCAN's median miss was 20%, which misses our bar of 15%, LAK's 20% and HSE06's 18%. r²SCAN's were 20 to 26% too small at three Ga, 43% at the one Zn, and up to 17% too large at three O. With semicore potentials, which we tried afterwards, its median miss was 18%. We found none at In or H, or in a film.", "series": "Quadrupole couplings: oxygen vacancies in amorphous In–Ga oxide (In:Ga = 1:5)", "cell": {"name": "cell 4, site 73", "atoms_with_no_defect": "In12 Ga60 O108", "side_Å": 13.06, "film's_density_g/cm³": 5.5}, "charge": "+2", "metals_about_the_vacant_site_in_the_perfect_film": "Ga3", "atoms_within_4_Å_of_the_defect_or_described_below,_by_their_numbers_in_this_cell,_xyz_in_Å": "the vacant site: 0.00 0.00 0.00; Ga 63: 0.61 -1.11 -0.55; O 118: 0.94 -0.29 1.13; O 135: -0.85 -0.26 -1.40; Ga 69: 1.49 1.51 0.73; Ga 51: -2.29 0.42 -0.46; O 147: 0.82 2.58 -0.63; O 168: -0.18 -2.76 -0.35; O 121: 2.22 -1.15 -1.43; O 114: -1.94 2.20 -0.23; O 80: 3.09 1.11 -0.07; Ga 17: 2.26 -1.41 2.08; Ga 12: 2.78 0.74 -1.93; O 130: -3.27 0.60 1.24; O 73: 1.27 2.32 2.40; O 173: 1.52 0.26 -3.31; O 123: 2.32 -2.85 0.91; In 6: -0.90 3.40 -1.62; O 74: -1.54 -2.68 2.39; Ga 26: -0.96 -3.71 1.01; In 10: -1.48 -0.93 -3.58; O 79: -3.75 -0.15 -1.37; Ga 45: -0.91 -3.39 -1.91", "about_this_form": ["This form is a minimum in r²SCAN, but not in HSE06. Relaxing it in HSE06 in our DFT code led to another structure, with a move of 0.6 Å and a formation energy about 0.1 eV lower. All values here, HSE06's included, are at r²SCAN's structure.", "The film doesn't go back once this defect is undone, so its changes include a lasting rearrangement."], "nuclei": [{"nucleus": "¹⁷O of atom 118", "is": "the most changed O within 4 Å", "neighbours_(and_how_many_O_each_metal_has)": "Ga at 1.90 Å (4 O), Ga at 1.93 Å (4 O), Ga at 1.97 Å (4 O)", "from_the_defect_Å": 1.5, "in_the_perfect_film": "Ga at 1.85 Å (4 O), Ga at 1.99 Å (5 O), In at 2.25 Å (6 O)", "moved_from_there_Å": 1.4, "in_the_perfect_film_in_r²SCAN": {"C_Q_MHz": 3.62, "η": 0.52}, "C_Q_MHz": {"r²SCAN": 4.82, "LAK": 4.51, "HSE06": 4.98}, "η": {"r²SCAN": 0.36, "LAK": 0.38, "HSE06": 0.35}}, {"nucleus": "¹¹⁵In of atom 10", "is": "the most changed metal within 4 Å", "neighbours": "O at 2.14, 2.16, 2.18, 2.18, 2.21 and 2.37 Å; nearest metal Ga at 2.97 Å", "from_the_defect_Å": 3.99, "in_the_perfect_film": "O at 2.08, 2.13, 2.13, 2.13, 2.17 and 2.23 Å; nearest metal Ga at 2.86 Å", "moved_from_there_Å": 0.27, "in_the_perfect_film_in_r²SCAN": {"C_Q_MHz": 156, "η": 0.76}, "C_Q_MHz": {"r²SCAN": -166, "LAK": -164, "HSE06": -174}, "η": {"r²SCAN": 0.86, "LAK": 0.85, "HSE06": 0.84}}], "other_atoms_within_4_Å": {"columns": "the atom (and its neighbours), its distance from the defect in Å, C_Q in MHz in the perfect film in r²SCAN, the same here in r²SCAN, LAK and HSE06, and η here in r²SCAN", "rows": ["Ga 63 (4 O) 1.38 18.8 -14.6 -14.5 -15.0 0.32", "O 135 (InGa2) 1.66 5.21 6.42 6.09 6.60 0.12", "Ga 69 (4 O) 2.24 -12.2 21.6 21.6 22.2 0.21", "Ga 51 (4 O) 2.38 16.9 35.3 35.2 36.5 0.23", "O 147 (InGa2) 2.78 4.29 -5.35 -5.09 -5.52 0.84", "O 168 (Ga3) 2.78 5.57 5.68 5.26 5.91 0.10", "O 121 (Ga3) 2.88 4.25 4.26 4.08 4.34 0.67", "O 114 (InGa2) 2.94 4.45 4.54 4.17 4.79 0.18", "O 80 (InGa2) 3.28 5.08 5.78 5.48 5.96 0.46", "Ga 17 (4 O) 3.38 -18.4 15.1 15.2 15.9 0.35", "Ga 12 (5 O) 3.46 22.5 21.3 21.3 21.8 0.22", "O 130 (Ga3, was Ga2) 3.55 5.10 4.92 4.62 5.06 0.49", "O 73 (Ga3) 3.57 5.31 5.82 5.33 6.07 0.39", "O 173 (Ga3, was InGa3) 3.65 -2.16 5.06 4.75 5.22 0.43", "O 123 (Ga3) 3.78 5.31 5.34 5.09 5.43 0.58", "In 6 (6 O) 3.87 177 186 183 195 0.47", "O 74 (InGa2) 3.91 5.31 5.11 4.66 5.37 0.34", "Ga 26 (4 O) 3.97 -20.1 -15.8 -15.8 -16.6 0.92", "O 79 (Ga3, was Ga2) 4.00 -6.38 5.78 5.46 5.94 0.29", "Ga 45 (4 O) 4.00 14.2 28.4 28.7 29.1 0.37"]}, "run_times": ["r²SCAN ground state, with core levels and field gradients, in VASP, 2 runs (179 to 180 atoms): 605 to 686 s each on 16 vCPUs (Intel Xeon).", "LAK ground state, with core levels and field gradients, in VASP (179 atoms): 778 s on 16 vCPUs (Intel Xeon).", "HSE06 ground state, with core levels and field gradients, in VASP (179 atoms): 3,866 s on 16 vCPUs (AMD EPYC)."]}